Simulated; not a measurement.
{"formula": "Cs2NaAsF6", "space_group": "Fm-3m", "property": "orbital make-up of the electronic states", "method": {"name": "r²SCAN, with Löwdin's projections of the states", "program": "our DFT code", "known_error": "In our tests on 61 crystals, our DFT code and VASP agreed within 0.05 eV on a centre and 1 point on a share nine times in ten, but another choice of orbitals often changes a share by 10 to 60% of itself, and typically moves a centre by 0.1 eV, or by 0.3 for an early metal's d and 0.7 for a metal's p."}, "notes": ["Our DFT code projects the states on free atoms' orbitals, made orthogonal by Löwdin's method, and our own script averages over energy, so counts and shares are approximate.", "A shell's centre is the mean energy of the middle 80% of its filled states, over all its element's atoms, and its marks are the means around their 10% and 90% points. Its count includes its share of the bonds, so a formally empty shell has one too.", "What a shell has below the lowest energy that is counted, as in the 2s bands of N, O and F, is left out, so its count can be short.", "Energies are from the valence-band top, and states are counted down to −12 eV, or −17 for Cs 5p and As 4s. A shell may have gaps between its marks, so its centre is a mean and needn't be a level. Weight in a distant band can pull a mark far out, and the centre too.", "The shares of the highest filled and the lowest empty state are means over any states that are degenerate with them. Those within 0.3 eV can differ, since a flatter band nearby can outweigh that state.", "The rest of the states lies in shells that aren't named, such as most elements' outer s, or in no orbital, as between the atoms. Most metals' empty p shells aren't projected on, so their neighbours' counts and shares take in part of that weight.", "The empty d shell of Cs isn't projected on, so the other atoms' shares take in part of that weight.", "These states are calculated without spin–orbit coupling, which would split Cs 5p.", "The remaining notes are on the crystal's structure and ground state.", "The gap of a halide in r²SCAN is typically 25 to 35% too narrow, by our tests."], "structure": {"cell": {"a": 8.87}, "sites": [["Cs", "8c", 0.25, 0.25, 0.25], ["Na", "4a", 0, 0, 0], ["As", "4b", 0.5, 0.5, 0.5], ["F", "24e", 0.2662, 0, 0]], "relaxed_in": "r²SCAN", "starting_structure": "a calculated one from the Materials Project"}, "values": {"filled_shells": {"Cs 5p": {"electrons_per_atom": 5.9, "centre_eV": -6.37, "lower_mark_eV": -6.7, "upper_mark_eV": -4.6}, "As 4s": {"electrons_per_atom": 1.8, "centre_eV": -7.31, "lower_mark_eV": -10.1, "upper_mark_eV": -0.1}, "As 4p": {"electrons_per_atom": 1.2, "centre_eV": -5.19, "lower_mark_eV": -6.2, "upper_mark_eV": -5.0}, "F 2p": {"electrons_per_atom": 5.7, "centre_eV": -3.27, "lower_mark_eV": -5.4, "upper_mark_eV": -2.4}}, "shares_within_0.3_eV_of_the_valence_band_top_percent": {"F 2p": 67, "As 4s": 29, "the rest": 4}, "shares_within_0.3_eV_of_the_conduction_band_bottom_percent": {"As 4p": 61, "F 2p": 16, "the rest": 22}, "shares_of_the_highest_filled_state_percent": {"F 2p": 68, "As 4s": 31, "the rest": 1}, "shares_of_the_lowest_empty_state_percent": {"As 4p": 56, "F 2p": 13, "the rest": 31}}, "ground_state": {"method": "r²SCAN", "program": "our DFT code", "energy_above_hull_meV_per_atom": 52, "magnetic_order": "none"}, "notes_on_the_results": {"notes": ["The highest energy at which Cs 5p holds most of the states is −5.96 eV, and the next band begins 0.50 eV above that."]}, "run_times": {"this_property": ["Our DFT code, r²SCAN single point with density of states (10 atoms, 5×5×5 k-mesh, 11×11×11 k-mesh for the density of states): 10 s on 16 vCPUs (Intel Xeon)."]}}